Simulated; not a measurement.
{"material": "amorphous Ni₅₁Ta₂₄Zr₁₄P₁₁", "family": "amorphous metals", "design": {"base": "Ni", "second": "Ta", "second_percent": 24, "third": "P", "third_percent": 11, "fourth": "Zr", "fourth_percent": 14}, "nominal_atomic_percent": {"Ni": 51.0, "P": 11.0, "Ta": 24.0, "Zr": 14.0}, "method": "One cell of this glass, which learned potentials quenched from the melt and DFT then relaxed. One cell's values scatter about the glass's. So fast a quench leaves more disorder than a real glass has, and the composition may really crystallise or unmix. VASP then calculated the cells in r²SCAN at one k-point, without spin. A cell counts as relaxed if no force is over 0.15 eV/Å. A learned potential proposes how the ions follow a strain, and directions in which it slides are pinned. That can leave one cell's modulus a fifth too high. The moduli are Voigt's averages, an upper bound. Neighbours are counted within the mean of their solid-angle shells (but within 0.4 Å of the sum of their covalent radii for a pair of B or P with B, Si, P or Ge), and their means are over the atoms. The mean bond length is over all those pairs. The check against measurements used each kind of bond's median instead, and not this mean. The formation energy is from the elements' crystals and molecules, whose runs had their own cutoff and k-meshes, with no correction.", "check_against_measurements": {"summary": "Against measurements on amorphous metals, this method's mean error, and its root-mean-square error in a change, were: density 3% high and 9% (31 cases); Young's modulus 9% low and 17% (58 cases, and 2 with no value). Over amorphous materials of all sorts, they were 1% high and 2% for 50 bond lengths, and 1% high and 13% for 53 coordination numbers. No formation energy or thermal conductivity was compared. Magnetisations were compared almost only for alloys rich in Fe, Co and Ni. The spins start parallel, so a dilute alloy can keep a moment here and really be no ferromagnet, as Co₄₅Y₅₅ did, with 0.12 T.", "properties": {"density": {"bar": "missed, with an error in a change of 9%, against a bar of 5.5% and 80% for predicting no change", "least_change_taken_as_resolved": "10%"}, "Young's modulus": {"bar": "missed, with an error in a change of 17% (20% among films), against a bar of 11% and 81% for predicting no change", "least_change_taken_as_resolved": "22%"}}}, "atoms_in_the_cell": {"Ni": 50, "P": 11, "Ta": 23, "Zr": 14}, "density_g_per_cm3": 10.495, "youngs_modulus_gpa": null, "mean_coordination": 11.939, "mean_bond_length_angstrom": 2.729, "formation_energy_ev_per_atom": -0.387, "bulk_modulus_gpa": null, "shear_modulus_gpa": null, "failures": [], "structure_from_the_learned_potential": {"cubic_cell_side_angstrom": 11.14, "positions_angstrom": {"Ni": [[7.994, 1.338, 7.116], [5.683, 7.366, 1.642], [10.33, 9.486, 1.656], [8.433, 10.736, 2.49], [1.74, 7.641, 3.181], [3.588, 5.22, 8.791], [9.168, 0.576, 0.296], [2.591, 5.725, 1.839], [9.609, 4.575, 10.641], [5.011, 9.393, 0.062], [2.091, 1.236, 0.941], [6.828, 5.823, 3.308], [4.594, 2.756, 9.308], [0.726, 1.236, 4.765], [5.565, 3.152, 0.392], [6.755, 8.047, 4.702], [4.765, 4.797, 2.057], [5.414, 6.195, 5.822], [1.037, 3.951, 5.524], [10.507, 3.022, 4.031], [6.758, 1.091, 3.64], [0.338, 10.911, 10.845], [9.706, 0.521, 9.007], [10.043, 5.235, 4.964], [10.466, 7.484, 3.383], [9.849, 7.605, 5.78], [1.522, 9.902, 1.542], [5.146, 8.728, 6.356], [2.136, 6.192, 10.651], [8.86, 9.309, 4.338], [9.382, 0.669, 4.656], [0.612, 4.689, 0.789], [0.728, 8.732, 6.596], [0.655, 5.441, 3.231], [4.604, 6.106, 10.992], [6.938, 1.244, 1.207], [6.838, 3.435, 2.444], [1.202, 8.517, 10.634], [8.918, 2.01, 2.548], [3.567, 7.799, 9.598], [2.677, 8.75, 5.288], [2.612, 1.457, 9.716], [2.485, 0.616, 3.308], [0.548, 9.731, 8.645], [3.08, 9.274, 7.616], [10.112, 7.654, 8.065], [2.896, 4.914, 4.086], [3.236, 6.995, 6.856], [3.244, 9.473, 3.132], [5.248, 9.373, 8.783]], "P": [[8.399, 3.648, 7.438], [0.674, 4.83, 9.665], [0.744, 0.84, 8.694], [3.592, 10.794, 1.38], [8.562, 6.917, 4.117], [7.413, 10.296, 0.409], [3.447, 4.913, 6.225], [5.703, 4.604, 9.723], [9.008, 6.659, 0.004], [8.472, 3.008, 0.717], [5.616, 1.75, 5.392]], "Ta": [[1.366, 7.153, 8.522], [5.446, 6.797, 8.216], [0.185, 7.097, 1.153], [10.449, 5.166, 7.574], [8.212, 8.069, 1.924], [10.964, 0.719, 2.256], [3.128, 2.331, 5.254], [9.705, 10.152, 6.878], [7.953, 5.71, 8.96], [7.114, 10.589, 5.594], [7.788, 5.804, 6.165], [5.256, 4.105, 4.334], [6.808, 7.944, 10.454], [7.361, 10.647, 8.942], [6.952, 5.316, 0.716], [4.617, 1.9, 2.45], [1.853, 0.033, 6.615], [4.243, 10.7, 5.002], [2.824, 10.203, 9.895], [1.099, 6.488, 5.48], [7.597, 8.327, 7.446], [3.227, 7.975, 1.033], [5.074, 0.744, 10.752]], "Zr": [[10.502, 2.133, 6.774], [1.592, 3.126, 2.73], [3.059, 3.723, 0.021], [9.631, 9.069, 10.199], [9.452, 4.874, 2.342], [0.419, 9.711, 4.193], [5.731, 3.728, 7.19], [4.289, 7.192, 3.863], [7.502, 2.46, 9.608], [2.09, 3.248, 7.953], [4.712, 0.66, 7.672], [5.88, 9.919, 2.588], [11.068, 2.404, 10.674], [8.062, 3.064, 4.84]]}}, "structure_relaxed_by_dft": {"cubic_cell_side_angstrom": 11.13, "positions_angstrom": {"Ni": [[7.892, 1.395, 7.054], [5.707, 7.339, 1.558], [10.299, 9.54, 1.807], [8.379, 10.761, 2.508], [1.787, 7.543, 3.237], [3.566, 5.168, 8.738], [9.237, 0.592, 0.352], [2.59, 5.733, 1.853], [9.59, 4.592, 10.615], [4.988, 9.303, 0.058], [2.119, 1.293, 0.998], [6.813, 5.812, 3.285], [4.548, 2.665, 9.319], [0.741, 1.332, 4.747], [5.54, 3.083, 0.402], [6.814, 8.071, 4.728], [4.705, 4.745, 2.024], [5.333, 6.072, 5.761], [1.054, 3.936, 5.542], [10.537, 3.104, 3.986], [6.761, 1.149, 3.648], [0.39, 10.975, 10.784], [9.687, 0.527, 8.988], [9.965, 5.242, 4.988], [10.481, 7.476, 3.462], [9.763, 7.649, 5.833], [1.485, 9.858, 1.466], [5.151, 8.661, 6.356], [2.136, 6.175, 10.635], [8.894, 9.32, 4.299], [9.399, 0.695, 4.651], [0.604, 4.684, 0.812], [0.678, 8.745, 6.58], [0.624, 5.381, 3.262], [4.598, 6.112, 10.933], [6.955, 1.264, 1.235], [6.821, 3.444, 2.432], [1.16, 8.453, 10.537], [8.913, 2.045, 2.573], [3.54, 7.77, 9.549], [2.663, 8.742, 5.284], [2.559, 1.397, 9.751], [2.463, 0.585, 3.321], [0.535, 9.745, 8.612], [3.065, 9.229, 7.575], [10.063, 7.744, 8.149], [2.911, 5.206, 4.205], [3.237, 6.949, 6.777], [3.209, 9.467, 3.082], [5.242, 9.367, 8.77]], "P": [[8.352, 3.66, 7.436], [0.682, 4.819, 9.678], [0.729, 0.836, 8.602], [3.54, 10.771, 1.344], [8.561, 6.854, 4.138], [7.422, 10.331, 0.379], [3.367, 4.795, 6.309], [5.613, 4.54, 9.724], [9.026, 6.646, 0.029], [8.573, 2.955, 0.682], [5.669, 1.703, 5.441]], "Ta": [[1.353, 7.078, 8.451], [5.435, 6.776, 8.192], [0.208, 7.149, 1.2], [10.409, 5.174, 7.631], [8.226, 8.035, 1.965], [11.038, 0.806, 2.262], [3.201, 2.298, 5.282], [9.691, 10.186, 6.856], [7.845, 5.636, 8.978], [7.139, 10.543, 5.561], [7.707, 5.835, 6.202], [5.207, 4.051, 4.254], [6.858, 7.949, 10.438], [7.379, 10.688, 8.91], [6.931, 5.29, 0.671], [4.618, 1.817, 2.428], [1.888, 0.022, 6.53], [4.278, 10.619, 4.95], [2.826, 10.143, 9.886], [1.0, 6.496, 5.534], [7.589, 8.356, 7.515], [3.208, 7.944, 1.02], [5.126, 0.643, 10.725]], "Zr": [[10.459, 2.167, 6.733], [1.82, 3.222, 2.815], [3.047, 3.73, 0.003], [9.646, 9.157, 10.312], [9.425, 4.907, 2.316], [0.442, 9.683, 4.179], [5.701, 3.688, 7.195], [4.432, 7.324, 3.806], [7.463, 2.453, 9.622], [2.069, 3.141, 7.965], [4.678, 0.608, 7.657], [5.888, 9.958, 2.51], [11.078, 2.422, 10.593], [8.08, 3.129, 4.81]]}}, "notes_on_the_results": {"why_null": "Values of youngs_modulus_gpa, bulk_modulus_gpa and shear_modulus_gpa that aren't known to be sound are left out."}, "run_times": ["melt and quench on the learned potential PET-MAD-S 1.6, 6 runs (98 to 102 atoms): 5,474 to 6,147 s each on 4 vCPUs (AMD EPYC).", "r²SCAN relaxation in VASP, 6 runs (98 to 102 atoms): 687 to 5,373 s each on 16 vCPUs (AMD EPYC, Intel Xeon).", "r²SCAN elastic constants in VASP, 6 runs (98 to 102 atoms): 1,074 to 2,037 s each on 16 vCPUs (AMD EPYC, Intel Xeon)."]}